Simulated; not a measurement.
{"formula": "CsScSe4", "space_group": "P4/nbm", "property": "spin–orbit splittings at the band edges", "method": {"name": "r²SCAN with spin–orbit coupling", "program": "dft", "known_error": "In our tests on 11 semiconductors with no atom heavier than tellurium, r²SCAN's split-off energies were typically 5% under the measured ones (in Carrier and Wei, arXiv:cond-mat/0403409), while its gaps are usually too narrow, and its spin splittings have had only one test against measurement (Sakano et al., arXiv:1205.3005)."}, "notes": ["The bands, and so the gap, were made self-consistent with spin–orbit coupling, with no atom moved.", "The crystal has an inversion, which with time reversal keeps every level twofold, so no band's spins are split.", "Coordinates of k are in the reciprocal axes of the conventional cell."], "caution": "The crystal's structure or ground state is in some doubt; see the notes after the results.", "values": {"r²SCAN_gap_without_the_coupling_eV": 0.48, "r²SCAN_gap_with_the_coupling_eV": 0.47, "valence_top_at": "Γ", "conduction_bottom_at": "near k = (0.28, 0.28, 0)", "valence_spin_splitting_meV": 0, "valence_spin_splitting_coefficient_α_eV_Å": 0, "conduction_spin_splitting_meV": 0, "conduction_spin_splitting_coefficient_α_eV_Å": 0}, "structure": {"origin_choice": 2, "cell": {"a": 6.09, "c": 8.794}, "sites": [["Cs", "2a", 0.25, 0.25, 0], ["Sc", "2b", 0.25, 0.25, 0.5], ["Se", "8m", 0.1105, 0.8895, 0.3177]], "relaxed_in": "r²SCAN+rVV10", "starting_structure": "a guess, made by putting other elements into a structure that a learned potential had relaxed, and scaling its cell"}, "ground_state": {"method": "r²SCAN+rVV10", "program": "dft", "energy_above_hull_meV_per_atom": 34, "magnetic_order": "none"}, "notes_on_the_results": {"notes": ["Without the coupling, neither edge is a threefold level that lies clear of the other bands, so no split-off energy is given.", "The remaining notes are on the crystal's structure and ground state.", "In r²SCAN+rVV10, a gap as narrow as this crystal's is often half the real one, or less."]}, "run_times": {"this_property": ["r²SCAN single point, 2 runs (12 atoms): 7 s (36 k-points) and 11 s (108 k-points) on 4 vCPUs (Intel Xeon).", "r²SCAN single point with band energies (12 atoms, 64 k-points, bands at 64 k-points): 5 s on 16 vCPUs (AMD EPYC).", "r²SCAN single point with band energies, 3 runs (12 atoms, 64 k-points): from 12 s (bands at 12 k-points) to 17 s (bands at 23 k-points) on 4 vCPUs (Intel Xeon), summing to 45 s.", "r²SCAN+SOC single point with band energies (12 atoms, 75 k-points, with a search for the band edges over many further k-points): 7 s on 16 vCPUs (AMD EPYC).", "Together these used 7.4 vCPU-minutes."]}}